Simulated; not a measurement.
{"formula": "Tl3NbS4", "space_group": "I-43m", "property": "Bader charges", "method": {"name": "r²SCAN+rVV10, with Bader's analysis of the density", "program": "our DFT code", "known_error": "In our tests on over 100 crystals, our DFT code's and VASP's mean charges of an element differed by 0.01 e in the median, and by about 0.3 e at most, in perchlorates, where our DFT code's match a calculation with all the electrons."}, "notes": ["A Bader charge is not an oxidation state: in a salt it's usually smaller, and in an alloy it also counts how the atoms share the space.", "Our own script averages the atoms' charges, and gives any maximum of the density on a bond between two like atoms of a non-metal or metalloid to those atoms.", "The values leave out spin–orbit coupling.", "The remaining notes are on the crystal's structure and ground state.", "The gap in r²SCAN+rVV10 is typically 20 to 30% too narrow, by our tests.", "With spin–orbit coupling a gap in r²SCAN+rVV10 is usually too narrow, so it needn't be nearer the real one than the gap without."], "structure": {"cell": {"a": 7.638}, "sites": [["Tl", "6b", 0, 0.5, 0.5], ["Nb", "2a", 0, 0, 0], ["S", "8c", 0.1726, 0.1726, 0.1726]], "relaxed_in": "r²SCAN+rVV10", "starting_structure": "a calculated one from the Materials Project"}, "values": {"mean_charges_e": {"Tl": 0.61, "Nb": 1.9, "S": -0.94}, "mean_basin_volumes_Å3": {"Tl": 29.2, "Nb": 14.2, "S": 30.2}}, "ground_state": {"method": "r²SCAN+rVV10", "program": "our DFT code", "energy_above_hull_meV_per_atom": 0, "magnetic_order": "none"}, "run_times": {"this_property": ["Our DFT code, r²SCAN+rVV10 single point with Bader charges (8 atoms, 6×6×6 k-mesh): 11 s on 4 vCPUs (AMD EPYC)."]}}